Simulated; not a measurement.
{"material": "amorphous Ta₀.₉Sr₀.₁O₂.₃₅ on GaAs", "family": "amorphous insulators on silicon, germanium and other cubic channels", "design": {"channel": "GaAs", "host": "Ta", "guest": "Sr", "share": 0.1, "nitrogen": 0}, "what": "one periodic stack of amorphous Ta₀.₉Sr₀.₁O₂.₃₅ and GaAs(001), with two interfaces", "formula": "Ga48Sr4Ta34As40O101", "method": "A stack is periodic, with two abrupt interfaces on GaAs(001), and has no native oxide, interlayer, hydrogen or fixed charge. Both of the channel's faces end in Ga. The insulator has just enough extra anions to take the electrons of the faces' cut bonds. The insulator was melted and quenched between the faces by the learned potential PET-MAD, with every mass set to 25 u, under restraints that keep the channel whole, its back bonds free of anions, the anions apart and the film unpolarised. Then r²SCAN relaxed it for up to about eight steps at one k-point, with the channel's inner planes held, and lined up the two sides by the potentials at their atoms. The insulator's edges are medians over 6 cells of the glass alone, which PET-MAD quenched and r²SCAN relaxed. They are from PBE0 with 1/ε∞ of exact exchange, in one snapshot of PET-MAD's zero-point and 300 K vibrations. The channel's edges are HSE06's at r²SCAN's lattice, with the valence edge raised as spin–orbit coupling raises r²SCAN's. The code is our DFT code, but for the channel's lattice and spin–orbit shift and the glass's ε∞, which are VASP's.", "check_against_measurements": {"summary": "This method failed its check, against internal photoemission from one group on 12 channels and photoemission from seven groups on silicon. Between channels, a change in the insulator's conduction edge over the channel's valence edge was 0.68 eV off (root mean square), where 0.5 was allowed and predicting no change gives 0.70. A change of insulator was 0.69 eV off for electrons, against 0.64, and 0.87 for holes, against 0.92. Without silica, both were about twice as far off as predicting no change. Against internal photoemission, the conduction edges of insulators other than silica lay 0.5 eV too low on silicon, on average, and 0.5 eV too high on germanium. Barriers for holes were 0.7 eV too high on average, and Al₂O₃'s and HfO₂'s on silicon 0.9 to 2.3 eV too high. Nine of the alloy channels weren't compared, SiGe among them. The channel's gap, which the barrier for electrons subtracts, is unchecked, as are the density, the permittivity and the bonds.", "properties": {}}, "caveats": ["The potential feels no long-range field, and it sets where the ions near the interface end up, and so the interface's dipole. Melting eight pairs again in r²SCAN moved their mean barriers by up to 0.7 eV, and the standard errors leave that out.", "A stack has a gap if r²SCAN gives it over 0.3 eV at its one k-point. The others are averaged in, and the mean is unsound if they are the majority.", "By our own rule, a cell is partly crystallised if its cations' strongest Bragg peak is over half a perfect crystal's. Glassy ones have 0.15 to 0.4 of it, and some lie between.", "The hybrid's gaps of these glasses can miss those of real films by about 2 eV either way. Silica's is 9.9 eV against a measured 8.9 (Afanas'ev and Stesmans, 2000)."], "this_stack": {"electron_barrier_ev": 1.484, "hole_barrier_ev": 3.018, "r2scan_gap_at_one_k_point_ev": 1.852}, "mean_of_all_stacks": {"electron_barrier_ev": 1.074, "hole_barrier_ev": 3.429, "percent_with_a_gap": 100.0}, "partly_crystallised": false, "strongest_bragg_peak_of_the_cations": 0.275, "mean_atom_of_the_channel_faces": {"bonds_to_insulator_anions": 2.0, "bonds_to_insulator_cations": 0.062, "bonds_along_the_face": 0.0, "share_with_under_four_bonds": 0.0}, "largest_force_left_ev_angstrom": 0.054, "quench_ps": 13.8, "structure_from_learned_potential": {"lattice_angstrom": [[11.336, 0.0, 0.0], [0.0, 11.336, 0.0], [0.0, 0.0, 32.665]], "sites_fractional": [["Ga", 0.0091, 0.0247, 0.4286], ["Ga", 0.223, 0.2336, 0.4353], ["Ga", 0.9831, 0.4961, 0.4278], ["Ga", 0.2101, 0.7171, 0.4345], ["Ga", 0.5494, 0.0659, 0.4401], ["Ga", 0.758, 0.2704, 0.4287], ["Ga", 0.5291, 0.527, 0.436], ["Ga", 0.7379, 0.7589, 0.4352], ["As", 0.1231, 0.3755, 0.3901], ["As", 0.3809, 0.1348, 0.3955], ["As", 0.1255, 0.876, 0.3918], ["As", 0.3745, 0.6276, 0.3952], ["As", 0.628, 0.3921, 0.3884], ["As", 0.8789, 0.1386, 0.3865], ["As", 0.6229, 0.8959, 0.395], ["As", 0.8677, 0.6373, 0.3898], ["Ga", 0.0048, 0.2548, 0.3446], ["Ga", 0.2582, 0.003, 0.3497], ["Ga", 0.0015, 0.7542, 0.3471], ["Ga", 0.2544, 0.5012, 0.3484], ["Ga", 0.4998, 0.2564, 0.3485], ["Ga", 0.7528, 0.0032, 0.3477], ["Ga", 0.5004, 0.7581, 0.3504], ["Ga", 0.7535, 0.5073, 0.3454], ["As", 0.125, 0.125, 0.3037], ["As", 0.375, 0.375, 0.3037], ["As", 0.125, 0.625, 0.3037], ["As", 0.375, 0.875, 0.3037], ["As", 0.625, 0.125, 0.3037], ["As", 0.875, 0.375, 0.3037], ["As", 0.625, 0.625, 0.3037], ["As", 0.875, 0.875, 0.3037], ["Ga", 0.0, 0.0, 0.2603], ["Ga", 0.25, 0.25, 0.2603], ["Ga", 0.0, 0.5, 0.2603], ["Ga", 0.25, 0.75, 0.2603], ["Ga", 0.5, 0.0, 0.2603], ["Ga", 0.75, 0.25, 0.2603], ["Ga", 0.5, 0.5, 0.2603], ["Ga", 0.75, 0.75, 0.2603], ["As", 0.125, 0.375, 0.2169], ["As", 0.375, 0.125, 0.2169], ["As", 0.125, 0.875, 0.2169], ["As", 0.375, 0.625, 0.2169], ["As", 0.625, 0.375, 0.2169], ["As", 0.875, 0.125, 0.2169], ["As", 0.625, 0.875, 0.2169], ["As", 0.875, 0.625, 0.2169], ["Ga", 0.0, 0.25, 0.1735], ["Ga", 0.25, 0.0, 0.1735], ["Ga", 0.0, 0.75, 0.1735], ["Ga", 0.25, 0.5, 0.1735], ["Ga", 0.5, 0.25, 0.1735], ["Ga", 0.75, 0.0, 0.1735], ["Ga", 0.5, 0.75, 0.1735], ["Ga", 0.75, 0.5, 0.1735], ["As", 0.125, 0.125, 0.1301], ["As", 0.375, 0.375, 0.1301], ["As", 0.125, 0.625, 0.1301], ["As", 0.375, 0.875, 0.1301], ["As", 0.625, 0.125, 0.1301], ["As", 0.875, 0.375, 0.1301], ["As", 0.625, 0.625, 0.1301], ["As", 0.875, 0.875, 0.1301], ["Ga", 0.0053, 0.9916, 0.0882], ["Ga", 0.2484, 0.2537, 0.0845], ["Ga", 0.9985, 0.4969, 0.0844], ["Ga", 0.2487, 0.7523, 0.0867], ["Ga", 0.499, 0.9951, 0.0876], ["Ga", 0.7582, 0.2452, 0.0896], ["Ga", 0.4947, 0.5026, 0.088], ["Ga", 0.7493, 0.7508, 0.0851], ["As", 0.1211, 0.3756, 0.0374], ["As", 0.3719, 0.1139, 0.0444], ["As", 0.1211, 0.8683, 0.0412], ["As", 0.3588, 0.619, 0.0434], ["As", 0.6339, 0.3782, 0.0524], ["As", 0.8775, 0.1127, 0.0479], ["As", 0.6149, 0.8718, 0.0412], ["As", 0.8702, 0.6222, 0.0405], ["Ga", 0.0077, 0.219, 0.0019], ["Ga", 0.2278, 0.0104, 0.9993], ["Ga", 0.0051, 0.7318, 0.9964], ["Ga", 0.2139, 0.5328, 0.9931], ["Ga", 0.523, 0.2362, 0.0155], ["Ga", 0.7296, 0.0209, 0.004], ["Ga", 0.4971, 0.7223, 0.0015], ["Ga", 0.7219, 0.5103, 0.0017], ["O", 0.0115, 0.1312, 0.7776], ["O", 0.3187, 0.6146, 0.6553], ["O", 0.6938, 0.7527, 0.7863], ["O", 0.1434, 0.2462, 0.5712], ["Ta", 0.1218, 0.2976, 0.6254], ["O", 0.2206, 0.4309, 0.6191], ["Ta", 0.5461, 0.8102, 0.601], ["O", 0.8872, 0.2443, 0.9657], ["O", 0.638, 0.8009, 0.8973], ["O", 0.1081, 0.6337, 0.9702], ["O", 0.3922, 0.3254, 0.7154], ["O", 0.971, 0.1871, 0.6238], ["Ta", 0.813, 0.8065, 0.7391], ["Ta", 0.8817, 0.3953, 0.5163], ["O", 0.5174, 0.9773, 0.7666], ["O", 0.2284, 0.7321, 0.4901], ["O", 0.1656, 0.2944, 0.8266], ["Ta", 0.0694, 0.9278, 0.6693], ["O", 0.4742, 0.7441, 0.9453], ["O", 0.7811, 0.7938, 0.4894], ["O", 0.763, 0.668, 0.9369], ["O", 0.6522, 0.1643, 0.9867], ["O", 0.5057, 0.5004, 0.9077], ["O", 0.3497, 0.5514, 0.739], ["Ta", 0.7355, 0.2627, 0.9446], ["O", 0.0239, 0.4638, 0.7758], ["O", 0.5757, 0.534, 0.709], ["Sr", 0.426, 0.9026, 0.8931], ["O", 0.8277, 0.9656, 0.7681], ["O", 0.0854, 0.6075, 0.4539], ["Ta", 0.2748, 0.6778, 0.7062], ["Ta", 0.1071, 0.6421, 0.515], ["O", 0.1296, 0.6225, 0.8258], ["O", 0.0472, 0.0162, 0.5293], ["O", 0.4274, 0.4443, 0.5738], ["Ta", 0.7989, 0.8384, 0.9211], ["O", 0.7748, 0.4796, 0.7886], ["O", 0.586, 0.0344, 0.8868], ["O", 0.4368, 0.7828, 0.8087], ["O", 0.8677, 0.3776, 0.5758], ["O", 0.3816, 0.0845, 0.6967], ["O", 0.2186, 0.2094, 0.6609], ["O", 0.9964, 0.3889, 0.6487], ["O", 0.9207, 0.7044, 0.773], ["O", 0.7313, 0.424, 0.9534], ["Ta", 0.8052, 0.0221, 0.6215], ["Ta", 0.433, 0.074, 0.54], ["O", 0.6713, 0.7634, 0.5638], ["O", 0.5781, 0.5576, 0.5344], ["Ta", 0.5415, 0.3911, 0.5273], ["O", 0.3642, 0.582, 0.8467], ["O", 0.1233, 0.6006, 0.7171], ["O", 0.2723, 0.9857, 0.9445], ["O", 0.2974, 0.4981, 0.9469], ["Sr", 0.6087, 0.1125, 0.7208], ["O", 0.1754, 0.8093, 0.6859], ["Ta", 0.0653, 0.6216, 0.771], ["O", 0.413, 0.7743, 0.7229], ["O", 0.6253, 0.6811, 0.6389], ["O", 0.4457, 0.339, 0.9831], ["O", 0.2246, 0.2817, 0.4892], ["Ta", 0.6096, 0.1779, 0.8665], ["Ta", 0.696, 0.6637, 0.5188], ["O", 0.4958, 0.2296, 0.5381], ["O", 0.4811, 0.0255, 0.4884], ["O", 0.6621, 0.1692, 0.4552], ["Ta", 0.6942, 0.5777, 0.6739], ["Ta", 0.1281, 0.1742, 0.5183], ["Ta", 0.4938, 0.4713, 0.8451], ["Sr", 0.9007, 0.0751, 0.8452], ["O", 0.7441, 0.1824, 0.619], ["O", 0.2412, 0.805, 0.8642], ["O", 0.1911, 0.9848, 0.6328], ["Sr", 0.0501, 0.7045, 0.8916], ["O", 0.1158, 0.1177, 0.4561], ["O", 0.4097, 0.1129, 0.6033], ["O", 0.4317, 0.6921, 0.5902], ["O", 0.2081, 0.6056, 0.5605], ["O", 0.4798, 0.4225, 0.4764], ["Ta", 0.0503, 0.2987, 0.7875], ["O", 0.5464, 0.5435, 0.7923], ["O", 0.6271, 0.3581, 0.8376], ["O", 0.9473, 0.9218, 0.6307], ["O", 0.9716, 0.2531, 0.5142], ["O", 0.1214, 0.1234, 0.9781], ["O", 0.0527, 0.1118, 0.8947], ["Ta", 0.3328, 0.2239, 0.826], ["Ta", 0.1946, 0.1206, 0.9179], ["Ta", 0.2752, 0.2164, 0.7182], ["O", 0.9078, 0.9645, 0.4668], ["O", 0.8139, 0.2101, 0.7443], ["O", 0.8671, 0.6373, 0.8522], ["Ta", 0.286, 0.7105, 0.8222], ["O", 0.763, 0.971, 0.9526], ["O", 0.4928, 0.9281, 0.5642], ["O", 0.2895, 0.1104, 0.8681], ["O", 0.6626, 0.8495, 0.7189], ["O", 0.4835, 0.163, 0.8267], ["O", 0.9016, 0.2999, 0.8152], ["O", 0.2613, 0.2682, 0.9307], ["Ta", 0.3947, 0.3759, 0.9314], ["O", 0.675, 0.93, 0.6261], ["O", 0.0018, 0.7637, 0.5293], ["O", 0.5664, 0.2671, 0.9165], ["O", 0.8816, 0.8793, 0.876], ["O", 0.6318, 0.642, 0.4599], ["O", 0.8049, 0.6638, 0.7033], ["O", 0.7125, 0.1586, 0.8169], ["O", 0.0247, 0.4914, 0.5173], ["O", 0.7045, 0.361, 0.5186], ["Ta", 0.53, 0.8236, 0.7602], ["O", 0.8275, 0.9837, 0.5623], ["Ta", 0.4773, 0.4484, 0.7495], ["O", 0.4026, 0.3764, 0.7983], ["Ta", 0.7406, 0.3078, 0.7907], ["O", 0.0645, 0.0628, 0.7028], ["O", 0.7723, 0.2039, 0.8926], ["O", 0.1369, 0.2949, 0.7353], ["Ta", 0.8551, 0.3125, 0.626], ["O", 0.6085, 0.3225, 0.7526], ["O", 0.5972, 0.6004, 0.9831], ["O", 0.6276, 0.5963, 0.8608], ["O", 0.82, 0.5655, 0.525], ["O", 0.2117, 0.7347, 0.7681], ["Ta", 0.6034, 0.6498, 0.9216], ["Ta", 0.9092, 0.0715, 0.7332], ["O", 0.8161, 0.0585, 0.6832], ["Ta", 0.7455, 0.6163, 0.8188], ["O", 0.8672, 0.3926, 0.455], ["Ta", 0.9222, 0.9161, 0.5206], ["O", 0.3887, 0.3449, 0.87], ["O", 0.7535, 0.4336, 0.6534], ["O", 0.2728, 0.0785, 0.5321], ["O", 0.2972, 0.1588, 0.7732], ["Ta", 0.3262, 0.5539, 0.5977], ["O", 0.9435, 0.8746, 0.7109], ["Ta", 0.35, 0.0226, 0.6439], ["O", 0.9431, 0.8024, 0.9511], ["O", 0.4406, 0.888, 0.6432]]}, "structure_after_r2scan": {"lattice_angstrom": [[11.336, 0.0, 0.0], [0.0, 11.336, 0.0], [0.0, 0.0, 32.665]], "sites_fractional": [["Ga", 0.0082, 0.0193, 0.4274], ["Ga", 0.2245, 0.2296, 0.4342], ["Ga", 0.9852, 0.4923, 0.4274], ["Ga", 0.2118, 0.7138, 0.4338], ["Ga", 0.5481, 0.0574, 0.4378], ["Ga", 0.7558, 0.2652, 0.4283], ["Ga", 0.528, 0.5206, 0.4346], ["Ga", 0.7388, 0.752, 0.434], ["As", 0.1248, 0.3728, 0.3898], ["As", 0.3808, 0.1315, 0.3944], ["As", 0.1264, 0.8722, 0.3915], ["As", 0.3748, 0.6253, 0.3947], ["As", 0.628, 0.3881, 0.3875], ["As", 0.8785, 0.136, 0.3862], ["As", 0.6241, 0.89, 0.3941], ["As", 0.8688, 0.6332, 0.3894], ["Ga", 0.004, 0.2538, 0.3445], ["Ga", 0.257, 0.0018, 0.3493], ["Ga", 0.001, 0.7528, 0.3468], ["Ga", 0.254, 0.5005, 0.348], ["Ga", 0.499, 0.2543, 0.3479], ["Ga", 0.7522, 0.0016, 0.3473], ["Ga", 0.5004, 0.7558, 0.3498], ["Ga", 0.7529, 0.5056, 0.3451], ["As", 0.125, 0.125, 0.3037], ["As", 0.375, 0.375, 0.3037], ["As", 0.125, 0.625, 0.3037], ["As", 0.375, 0.875, 0.3037], ["As", 0.625, 0.125, 0.3037], ["As", 0.875, 0.375, 0.3037], ["As", 0.625, 0.625, 0.3037], ["As", 0.875, 0.875, 0.3037], ["Ga", 0.0, 0.0, 0.2603], ["Ga", 0.25, 0.25, 0.2603], ["Ga", 0.0, 0.5, 0.2603], ["Ga", 0.25, 0.75, 0.2603], ["Ga", 0.5, 0.0, 0.2603], ["Ga", 0.75, 0.25, 0.2603], ["Ga", 0.5, 0.5, 0.2603], ["Ga", 0.75, 0.75, 0.2603], ["As", 0.125, 0.375, 0.2169], ["As", 0.375, 0.125, 0.2169], ["As", 0.125, 0.875, 0.2169], ["As", 0.375, 0.625, 0.2169], ["As", 0.625, 0.375, 0.2169], ["As", 0.875, 0.125, 0.2169], ["As", 0.625, 0.875, 0.2169], ["As", 0.875, 0.625, 0.2169], ["Ga", 0.0, 0.25, 0.1735], ["Ga", 0.25, 0.0, 0.1735], ["Ga", 0.0, 0.75, 0.1735], ["Ga", 0.25, 0.5, 0.1735], ["Ga", 0.5, 0.25, 0.1735], ["Ga", 0.75, 0.0, 0.1735], ["Ga", 0.5, 0.75, 0.1735], ["Ga", 0.75, 0.5, 0.1735], ["As", 0.125, 0.125, 0.1301], ["As", 0.375, 0.375, 0.1301], ["As", 0.125, 0.625, 0.1301], ["As", 0.375, 0.875, 0.1301], ["As", 0.625, 0.125, 0.1301], ["As", 0.875, 0.375, 0.1301], ["As", 0.625, 0.625, 0.1301], ["As", 0.875, 0.875, 0.1301], ["Ga", 0.0065, 0.9904, 0.088], ["Ga", 0.2497, 0.2526, 0.0847], ["Ga", 0.0001, 0.4963, 0.0844], ["Ga", 0.2502, 0.7503, 0.0863], ["Ga", 0.5007, 0.9934, 0.0874], ["Ga", 0.7592, 0.2439, 0.0895], ["Ga", 0.497, 0.5008, 0.0875], ["Ga", 0.7501, 0.7494, 0.0848], ["As", 0.123, 0.3733, 0.0375], ["As", 0.375, 0.1146, 0.0441], ["As", 0.122, 0.8662, 0.0406], ["As", 0.3624, 0.617, 0.0425], ["As", 0.6368, 0.3768, 0.0511], ["As", 0.8783, 0.111, 0.0475], ["As", 0.6159, 0.8687, 0.0401], ["As", 0.8717, 0.6201, 0.0399], ["Ga", 0.0098, 0.2164, 0.0019], ["Ga", 0.2325, 0.0083, 0.0002], ["Ga", 0.0082, 0.7279, 0.9956], ["Ga", 0.2182, 0.5289, 0.9935], ["Ga", 0.5271, 0.2339, 0.014], ["Ga", 0.7333, 0.0161, 0.0032], ["Ga", 0.5012, 0.7175, 0.9995], ["Ga", 0.7272, 0.5059, 0.9996], ["O", 0.0176, 0.1171, 0.7747], ["O", 0.3249, 0.5939, 0.6538], ["O", 0.7024, 0.7414, 0.7842], ["O", 0.141, 0.2274, 0.5702], ["Ta", 0.1247, 0.2771, 0.6244], ["O", 0.2223, 0.4094, 0.6174], ["Ta", 0.545, 0.7967, 0.5995], ["O", 0.8907, 0.2436, 0.9651], ["O", 0.6466, 0.7878, 0.8948], ["O", 0.1126, 0.6291, 0.9704], ["O", 0.4024, 0.3075, 0.7133], ["O", 0.967, 0.1644, 0.6213], ["Ta", 0.8242, 0.7735, 0.7338], ["Ta", 0.8842, 0.3859, 0.5137], ["O", 0.5457, 0.9698, 0.7555], ["O", 0.2318, 0.7223, 0.4897], ["O", 0.1721, 0.2786, 0.825], ["Ta", 0.0672, 0.8992, 0.6654], ["O", 0.4802, 0.7349, 0.9429], ["O", 0.7852, 0.7815, 0.4881], ["O", 0.7699, 0.6598, 0.9368], ["O", 0.6561, 0.1595, 0.9852], ["O", 0.5097, 0.4929, 0.9052], ["O", 0.353, 0.5374, 0.7386], ["Ta", 0.7397, 0.2583, 0.9433], ["O", 0.0437, 0.4515, 0.7745], ["O", 0.5694, 0.5104, 0.7024], ["Sr", 0.4342, 0.8986, 0.8937], ["O", 0.8505, 0.9349, 0.761], ["O", 0.0868, 0.6056, 0.4524], ["Ta", 0.2845, 0.6663, 0.7039], ["Ta", 0.1093, 0.6349, 0.514], ["O", 0.1431, 0.6175, 0.824], ["O", 0.0463, 0.0054, 0.5247], ["O", 0.4269, 0.4308, 0.571], ["Ta", 0.8059, 0.8297, 0.9198], ["O", 0.7852, 0.4688, 0.7908], ["O", 0.6035, 0.0194, 0.8853], ["O", 0.4466, 0.7849, 0.8044], ["O", 0.8682, 0.3555, 0.5727], ["O", 0.3817, 0.0667, 0.6946], ["O", 0.222, 0.1856, 0.6593], ["O", 0.9965, 0.3661, 0.6473], ["O", 0.923, 0.6799, 0.7736], ["O", 0.7315, 0.4205, 0.9507], ["Ta", 0.8091, 0.0075, 0.6187], ["Ta", 0.4341, 0.0598, 0.5375], ["O", 0.6678, 0.7532, 0.5606], ["O", 0.5803, 0.5424, 0.5324], ["Ta", 0.5426, 0.3775, 0.5241], ["O", 0.3786, 0.5778, 0.8418], ["O", 0.132, 0.5914, 0.7155], ["O", 0.2808, 0.9833, 0.9455], ["O", 0.2989, 0.4977, 0.9456], ["Sr", 0.6126, 0.1219, 0.7087], ["O", 0.1919, 0.7948, 0.6812], ["Ta", 0.0769, 0.6107, 0.7698], ["O", 0.4254, 0.759, 0.7201], ["O", 0.6314, 0.6712, 0.6358], ["O", 0.4513, 0.3342, 0.9798], ["O", 0.2262, 0.2731, 0.4885], ["Ta", 0.621, 0.1646, 0.8656], ["Ta", 0.6968, 0.6507, 0.5172], ["O", 0.4991, 0.215, 0.5358], ["O", 0.4818, 0.0119, 0.4859], ["O", 0.6589, 0.1618, 0.453], ["Ta", 0.6923, 0.5589, 0.67], ["Ta", 0.1293, 0.1619, 0.5159], ["Ta", 0.5032, 0.4622, 0.8428], ["Sr", 0.9121, 0.0679, 0.8452], ["O", 0.7394, 0.1672, 0.6226], ["O", 0.2551, 0.7997, 0.8621], ["O", 0.1856, 0.9641, 0.628], ["Sr", 0.0662, 0.6912, 0.8925], ["O", 0.1176, 0.1117, 0.4537], ["O", 0.404, 0.0968, 0.6008], ["O", 0.4323, 0.6767, 0.5886], ["O", 0.2077, 0.5919, 0.5601], ["O", 0.4784, 0.4113, 0.4739], ["Ta", 0.0613, 0.2846, 0.7846], ["O", 0.5548, 0.5314, 0.789], ["O", 0.6327, 0.3447, 0.8352], ["O", 0.9472, 0.9032, 0.6253], ["O", 0.9751, 0.245, 0.5105], ["O", 0.1265, 0.1217, 0.9786], ["O", 0.0593, 0.1012, 0.8952], ["Ta", 0.3417, 0.2142, 0.8264], ["Ta", 0.1995, 0.1157, 0.919], ["Ta", 0.2857, 0.198, 0.7175], ["O", 0.9038, 0.9556, 0.464], ["O", 0.8154, 0.1975, 0.741], ["O", 0.8812, 0.6307, 0.8539], ["Ta", 0.2993, 0.7086, 0.8191], ["O", 0.7677, 0.9584, 0.9527], ["O", 0.4927, 0.914, 0.5618], ["O", 0.2958, 0.104, 0.8689], ["O", 0.6748, 0.8117, 0.7129], ["O", 0.4903, 0.1482, 0.8272], ["O", 0.9113, 0.2879, 0.8105], ["O", 0.261, 0.2675, 0.9289], ["Ta", 0.394, 0.375, 0.9297], ["O", 0.6778, 0.9167, 0.6228], ["O", 0.0038, 0.7564, 0.5278], ["O", 0.5733, 0.2549, 0.9137], ["O", 0.8849, 0.8747, 0.8744], ["O", 0.6329, 0.6337, 0.4584], ["O", 0.8065, 0.6207, 0.7041], ["O", 0.724, 0.148, 0.8159], ["O", 0.0256, 0.4831, 0.5129], ["O", 0.7057, 0.35, 0.5141], ["Ta", 0.5456, 0.8143, 0.7557], ["O", 0.8262, 0.9784, 0.5589], ["Ta", 0.4817, 0.4373, 0.7477], ["O", 0.4125, 0.3624, 0.7971], ["Ta", 0.7457, 0.2983, 0.7896], ["O", 0.0602, 0.0284, 0.7007], ["O", 0.7821, 0.1981, 0.8917], ["O", 0.1424, 0.2757, 0.7314], ["Ta", 0.8556, 0.2947, 0.6235], ["O", 0.6191, 0.3138, 0.7502], ["O", 0.6006, 0.595, 0.9819], ["O", 0.6417, 0.5816, 0.8588], ["O", 0.8209, 0.5535, 0.5259], ["O", 0.2214, 0.728, 0.7654], ["Ta", 0.6113, 0.6398, 0.9203], ["Ta", 0.9108, 0.061, 0.7315], ["O", 0.8234, 0.0321, 0.6815], ["Ta", 0.7637, 0.6107, 0.8185], ["O", 0.8672, 0.3884, 0.4528], ["Ta", 0.9192, 0.9058, 0.5176], ["O", 0.3928, 0.3393, 0.8684], ["O", 0.7504, 0.4175, 0.6477], ["O", 0.274, 0.0653, 0.5284], ["O", 0.3077, 0.1481, 0.7726], ["Ta", 0.3269, 0.5377, 0.5962], ["O", 0.9539, 0.8109, 0.7006], ["Ta", 0.3407, 0.0091, 0.6412], ["O", 0.9523, 0.7945, 0.9485], ["O", 0.4371, 0.8771, 0.6397]]}, "definitions": "The barrier for holes is the channel's valence edge less the insulator's, and that for electrons is the insulator's conduction edge less the channel's. By our own rule, the glass's valence edge passes over one filled level for every 20 anions, which in oxides usually puts it 0.2 to 0.7 eV under the highest, and with nitrogen can put it further. Its conduction edge passes over up to as many empty levels that are spread over fewer than ten atoms.", "run_times": ["r²SCAN and HSE06 on the channel's crystal in our DFT code (8 atoms): 46 s on 16 vCPUs (Intel Xeon).", "melt, quench and vibrations of the glass with PET-MAD, 6 runs (97 atoms): 2,061 to 2,220 s each on 4 vCPUs (AMD EPYC).", "r²SCAN relaxation of the glass in our DFT code, 6 runs (97 atoms): 237 to 556 s each on 16 vCPUs (AMD EPYC, Intel Xeon).", "levels of the glass in our DFT code, once with HSE06 and twice with dielectric-dependent PBE0, 6 runs (97 atoms): 220 to 418 s each on 16 vCPUs (AMD EPYC, Intel Xeon).", "melt and quench of the insulator on the channel with PET-MAD, 10 runs (227 atoms): 499 to 1,467 s each on 16 vCPUs (AMD EPYC, Intel Xeon).", "r²SCAN relaxation of the stack in our DFT code, 10 runs (227 atoms): 198 to 867 s each on 16 vCPUs (Intel Xeon)."]}